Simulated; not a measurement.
{"formula": "Y6ScIn", "space_group": "P4/mmm", "property": "plasma frequency and Fermi velocity", "method": {"name": "r²SCAN", "program": "The DFT code and BoltzTraP2 26.3.1", "known_error": "In our tests on 28 metals, its plasma frequencies missed the measured ones by 13% in the median and were mostly too high, most of all in the magnets Fe and FeSn, at 1.7 and 2.6 times the measured."}, "notes": ["BoltzTraP2 interpolated the bands from 330 irreducible k-points. The sums over the Fermi surface are at 300 K, without spin–orbit coupling. The plasma frequency is Drude's, unscreened. All electrons are taken to have one mean free path λ, which isn't calculated. Correlations that make electrons heavier are left out.", "These are the figures of the magnetic order that is given, and can change much with that order.", "The remaining notes are on the crystal's structure and ground state.", "r²SCAN can give a metal moments that are too large, or that the real one lacks, and can choose the wrong order."], "values": {"plasma_frequency_eV": 1.83, "rms_fermi_velocity_1e5_m_per_s": 2.13, "resistivity_times_mean_free_path_1e-16_ohm_m2": 33.6, "lowest_plasma_frequency_eV": 1.59, "highest_plasma_frequency_eV": 1.93, "resistivity_times_mean_free_path_along_best_axis_1e-16_ohm_m2": 30.3, "resistivity_times_mean_free_path_along_worst_axis_1e-16_ohm_m2": 43.0}, "structure": {"cell": {"a": 4.927, "c": 9.937}, "sites": [["Y", "1a", 0, 0, 0], ["Y", "1b", 0, 0, 0.5], ["Y", "4i", 0, 0.5, 0.2532], ["Sc", "1c", 0.5, 0.5, 0], ["In", "1d", 0.5, 0.5, 0.5]], "relaxed_in": "r²SCAN", "starting_structure": "a calculated one from the Alexandria database"}, "ground_state": {"method": "r²SCAN", "program": "dft", "energy_above_hull_meV_per_atom": 64, "magnetic_order": "antiferromagnetic"}, "notes_on_the_results": {"notes": ["The plasma frequency is 1.93 eV in the ab plane and 1.59 along c, with a root mean square of 1.83. On their own k-mesh, these sums have 0.85 states per eV and atom at the Fermi level.", "The resistivity times λ is 30.3 × 10⁻¹⁶ Ω m² in the ab plane and 43.0 along c, with a harmonic mean of 33.6."]}, "run_times": {"this_property": ["r²SCAN single point with band energies, 7 runs (16 atoms, 200 k-points, spin-polarised): from 38 s (bands at 20 k-points) to 1.7 min (bands at 320 k-points) on 16 vCPUs (AMD EPYC), summing to 8.6 min.", "BoltzTraP2, band interpolation and Boltzmann transport, 4 runs (16 atoms, 24 bands): from 3 s (20 irreducible k-points) to 6 s (330 irreducible k-points) on 4 vCPUs (AMD EPYC), summing to 18 s.", "Together these used 2.3 vCPU-hours."]}}